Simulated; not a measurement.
{"formula": "La5AuS4", "space_group": "C2/m", "property": "orbital make-up of the electronic states", "method": {"name": "r²SCAN+rVV10, with Löwdin's projections of the states", "program": "our DFT code", "known_error": "In our tests on 61 crystals, our DFT code and VASP agreed within 0.05 eV on a centre and 1 point on a share nine times in ten, but another choice of orbitals often changes a share by 10 to 60% of itself, and typically moves a centre by 0.1 eV, or by 0.3 for an early metal's d and 0.7 for a metal's p."}, "notes": ["Our DFT code projects the states on free atoms' orbitals, made orthogonal by Löwdin's method, and our own script averages over energy, so counts and shares are approximate.", "A shell's centre is the mean energy of the middle 80% of its filled states, over all its element's atoms, and its marks are the means around their 10% and 90% points. Its count includes its share of the bonds, so a formally empty shell has one too.", "Energies are from the Fermi level, and states are counted down to −12 eV, or −17 for La 5d and S 3p. A shell may have gaps between its marks, so its centre is a mean and needn't be a level. Weight in a distant band can pull a mark far out, and the centre too.", "Densities of states are of both spins, and are converged to about 5%, except beside narrow peaks and in dips. Those at the Fermi level are averaged over about 0.1 eV, so beside a steep edge they take in its tail.", "The rest of the states lies in shells that aren't named, such as most elements' outer s, or in no orbital, as between the atoms. Most metals' empty p shells aren't projected on, so their neighbours' counts and shares take in part of that weight.", "The d shell of La is wide enough to take in part of the neighbours' states, so its weight in the filled states and at the Fermi level can be too high.", "The f shell of La is empty in the free atom, so its count is mixed in from other states, and its weight in the filled states and at the Fermi level depends much on the projection.", "These states are calculated without spin–orbit coupling, which would split Au 5d."], "values": {"filled_shells": {"La 5d": {"electrons_per_atom": 2.1, "centre_eV": -2.96, "lower_mark_eV": null, "upper_mark_eV": -0.2}, "La 4f": {"electrons_per_atom": 0.2, "centre_eV": -2.72, "lower_mark_eV": -5.0, "upper_mark_eV": -0.1}, "Au 5d": {"electrons_per_atom": 9.5, "centre_eV": -5.25, "lower_mark_eV": -5.5, "upper_mark_eV": -4.7}, "S 3p": {"electrons_per_atom": 4.5, "centre_eV": -4.48, "lower_mark_eV": -5.3, "upper_mark_eV": -3.8}}, "states_at_the_fermi_level_per_eV_per_atom": 0.71, "mean_states_per_eV_per_atom_in_ranges_from_the_fermi_level": {"−1.5 to 0 eV": 0.4, "−0.3 to 0 eV": 0.65, "0 to 0.3 eV": 0.59, "0 to 1.5 eV": 0.88}, "shares_at_the_fermi_level_percent": {"La 5d": 69, "La 4f": 11, "S 3p": 5, "Au 5d": 1, "the rest": 14}, "states_at_the_fermi_level_per_eV_per_atom_of_its_element": {"La 5d": 0.97, "La 4f": 0.16, "Au 5d": 0.085, "S 3p": 0.086}}, "structure": {"cell": {"a": 14.041, "b": 4.162, "c": 10.331, "beta": 119.75}, "sites": [["La", "2a", 0, 0, 0], ["La", "4i", 0.2028, 0, 0.809], ["La", "4i", 0.3944, 0, 0.6034], ["Au", "2c", 0, 0, 0.5], ["S", "4i", 0.2018, 0, 0.2953], ["S", "4i", 0.4021, 0, 0.1001]], "relaxed_in": "r²SCAN+rVV10", "starting_structure": "a calculated one from the Alexandria database"}, "ground_state": {"method": "r²SCAN+rVV10", "program": "our DFT code", "energy_above_hull_meV_per_atom": 47, "magnetic_order": "none"}, "notes_on_the_results": {"notes": ["Part of La 5d lies far down, among the s bands, which pull its lower mark down to −8.2 eV, so that isn't given as a value.", "Within 1.5 eV of the Fermi level the density of states, per eV and atom and averaged over about 0.1 eV, is highest (1.75) at the upper end of that range. Unaveraged, it is under 0.002, as in a gap or a very light band, from about −3.48 to −1.38 eV."]}, "run_times": {"this_property": ["Our DFT code, r²SCAN+rVV10 single point with density of states (10 atoms, 9×9×9 k-mesh, 17×17×17 k-mesh for the density of states): 2.4 min on 16 vCPUs (AMD EPYC)."]}}